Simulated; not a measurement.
{"formula": "ScTeSe4", "space_group": "C2/m", "property": "surface energy and work function", "of": {"face": "(3 1 0)", "termination": "half a plane of Te, with Se at 0.26 Å beneath it as cut"}, "method": {"name": "r²SCAN+rVV10 on a slab", "program": "dft", "known_error": "In our r²SCAN tests, work functions were 0.2 eV too low on average and up to 0.7 (37 faces of 16 crystals), and five elements' mean surface energies within 21% of measurement; compounds' are untested."}, "notes": ["The surface stress is rough: in our test on one face of a metal, it went from 0.8 to 1.9 N/m with the mesh and the thickness.", "Layers, chains or molecules can stay where the learned potential left them, with forces under the limit, so the outer atoms' moves are unsure.", "The cut leaves half of one plane on each side, and a face that ends in a whole plane can have very different values.", "The cut breaks 5.4 Te–Se (2.74 to 2.77 Å) and 3.6 Sc–Se (2.69 Å) bonds per nm², for the two new faces together.", "The slab is bare and stoichiometric. A learned potential (PET-OMat) chose its cut and starting positions, from which r²SCAN+rVV10 relaxed it. A reconstruction may have been missed, and no other thickness was tried.", "The values leave out spin–orbit coupling."], "caution": "Some of these results are doubtful; see the notes after them.", "values": {"surface_energy_J_per_m2": 0.19, "work_function_eV": 5.17, "tensile_surface_stress_averaged_over_directions_N_per_m": 0.1, "outer_atoms_move_out_from_slab_middle_A": {"Te": 0.07}}, "structure": {"cell": {"a": 12.078, "b": 3.825, "c": 6.755, "beta": 96.62}, "sites": [["Sc", "2a", 0, 0, 0], ["Te", "2d", 0, 0.5, 0.5], ["Se", "4i", 0.135, 0, 0.3532], ["Se", "4i", 0.3728, 0, 0.1378]], "relaxed_in": "r²SCAN+rVV10", "starting_structure": "a calculated one from the Alexandria database", "slab": {"atoms": 60, "thickness_A": 13.8, "surface_cell": {"a": 8.33, "b": 13.51, "gamma": 94.8}}}, "ground_state": {"method": "r²SCAN+rVV10", "program": "dft", "energy_above_hull_meV_per_atom": 109, "magnetic_order": "none"}, "notes_on_the_results": {"notes": ["Relaxing forms new Se–Se bonds of 2.35 Å.", "It moves Se atoms by up to 1.8 Å, so the values are of a face that has rearranged, and may no longer end as it was cut."]}, "run_times": {"this_property": ["The learned potential PET-OMat, first guess at the structure, which DFT may not use (6 atoms): 9 s on 4 vCPUs (Intel Xeon).", "The learned potential PET-OMat, screening and relaxations of candidate slabs, 3 runs (at most 112 atoms): from 20 s (1 face) to 2.8 min (14 faces) on 16 vCPUs, summing to 4.0 min.", "r²SCAN+rVV10 relaxation in a fixed cell, 3 runs (cell with vacuum): from 54 s (18 atoms, 60 k-points, 4 steps) to 3.5 min (60 atoms, 15 k-points, 8 steps) on 16 vCPUs, summing to 6.6 min.", "r²SCAN+rVV10 single point, 6 runs: from 17 s (6 atoms, 1,320 k-points) to 5.3 min (60 atoms, 28 k-points, cell with vacuum) on 16 vCPUs, summing to 11 min.", "Together these used 5.7 vCPU-hours.", "These runs were for 3 cuts of its faces together."]}}